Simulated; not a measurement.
{"series": "Ions by the loss of PF3 from M(PF3), in the gas", "what_changes": "the central atom, M", "about": "These values are gathered from the members' own records, and the series may have further members that aren't given here. A pair of members is compared in the methods that have both. The methods disagree on it if two put it in opposite orders, each by more than any stated margin, and it's otherwise too close to tell if one is within that margin. Signs are counted likewise. A percentage is null where the mean size is within the margin. Agreement between methods doesn't show that they're right.", "quantities": [{"quantity": "the threshold at 0 K of dissociative attachment, with the electron on what is lost, in eV", "methods_and_checks": ["A threshold is the least energy that an electron has to bring for the parts at rest, with no barrier or resonance calculated, and a negative one means that the step gives out energy. Single points in PySCF, in a triple-zeta basis with diffuse functions (quadruple zeta for CCSD(T)), on ωB97X-D3(BJ) structures, with a shared spin–orbit shift and, unless the value is vertical, zero-point energy. A member may never have been made. Each ion has the lowest form that any start reached. Other isomers weren't searched for, and may lie lower. Thresholds of attachment aren't checked against measurements."], "members": [{"member": "e⁻ + Cr(PF3) → Cr + PF3⁻", "PBE0-D3(BJ)": 0.32, "r²SCAN-D4": 0.38, "B2GP-PLYP-D3(BJ)": 0.42, "CCSD(T)": 0.48}, {"member": "e⁻ + Mo(PF3) → Mo + PF3⁻", "note": "The septet of Mo(PF3) lies too close to its quintet to be sure of its spin.", "ωB97M-V": 0.41, "PBE0-D3(BJ)": 0.38, "r²SCAN-D4": 0.35, "B2GP-PLYP-D3(BJ)": 0.61, "CCSD(T)": 0.52}, {"member": "e⁻ + W(PF3) → W + PF3⁻", "note": "The methods disagree on the spin of W(PF3): the septet is lower in ωB97M-V, by up to 0.08 eV. The relaxed W(PF3) is taken as the quintet in every method. The spin–orbit shift, which is only rough for a transition metal's ions, is 0.41 eV for this value. Its own record has more doubts.", "ωB97M-V": 1.15, "PBE0-D3(BJ)": 1.22, "r²SCAN-D4": 1.25, "B2GP-PLYP-D3(BJ)": 1.5, "CCSD(T)": 1.31}, {"member": "e⁻ + Fe(PF3) → Fe + PF3⁻", "note": "The methods disagree on the form of Fe(PF3): another is lower in ωB97M-V, by up to 0.23 eV. The methods disagree on the spin of Fe(PF3): the triplet is lower in ωB97M-V, by up to 0.07 eV. The relaxed Fe(PF3) is taken as the quintet in every method.", "PBE0-D3(BJ)": 0.48, "r²SCAN-D4": 0.96, "B2GP-PLYP-D3(BJ)": 0.43, "CCSD(T)": 0.29}, {"member": "e⁻ + Rh(PF3) → Rh + PF3⁻", "note": "The doublet of Rh lies too close to its quartet to be sure of its spin. One determinant may give only part of the spin–orbit lowering of the free Rh, so thresholds that produce it may be too high.", "ωB97M-V": 2.63, "PBE0-D3(BJ)": 2.37, "r²SCAN-D4": 2.5, "B2GP-PLYP-D3(BJ)": 2.72, "CCSD(T)": 2.68}, {"member": "e⁻ + Ir(PF3) → Ir + PF3⁻", "note": "The spin–orbit shift, which is only rough for a transition metal's ions, is 0.33 eV for this value.", "ωB97M-V": 2.77, "PBE0-D3(BJ)": 2.77, "r²SCAN-D4": 3.0, "B2GP-PLYP-D3(BJ)": 3.13, "CCSD(T)": 3.11}, {"member": "e⁻ + Ni(PF3) → Ni + PF3⁻", "note": "ωB97M-V is 0.73 eV from CCSD(T) for this value, so the main value is unsure. CCSD(T) is unsure, since its triples move it by 0.84 eV for this value. Its own record has more doubts.", "ωB97M-V": 1.5, "PBE0-D3(BJ)": 1.3, "r²SCAN-D4": 1.81, "B2GP-PLYP-D3(BJ)": 2.78, "CCSD(T)": 2.23}, {"member": "e⁻ + Pd(PF3) → Pd + PF3⁻", "note": "ωB97M-V is 0.45 eV from CCSD(T) for this value, so the main value is unsure.", "ωB97M-V": 2.06, "PBE0-D3(BJ)": 2.25, "r²SCAN-D4": 2.61, "B2GP-PLYP-D3(BJ)": 2.45, "CCSD(T)": 2.51}, {"member": "e⁻ + Pt(PF3) → Pt + PF3⁻", "note": "ωB97M-V is 0.48 eV from CCSD(T) for this value, so the main value is unsure. The spin–orbit shift, which is only rough for a transition metal's ions, is 0.36 eV for this value. Its own record has more doubts.", "ωB97M-V": 2.98, "PBE0-D3(BJ)": 3.1, "r²SCAN-D4": 3.4, "B2GP-PLYP-D3(BJ)": 3.43, "CCSD(T)": 3.46}, {"member": "e⁻ + Cu(PF3) → Cu + PF3⁻", "ωB97M-V": 0.62, "PBE0-D3(BJ)": 0.54, "r²SCAN-D4": 0.85, "B2GP-PLYP-D3(BJ)": 0.68, "CCSD(T)": 0.8}, {"member": "e⁻ + Ag(PF3) → Ag + PF3⁻", "ωB97M-V": 0.4, "PBE0-D3(BJ)": 0.33, "r²SCAN-D4": 0.42, "B2GP-PLYP-D3(BJ)": 0.44, "CCSD(T)": 0.49}, {"member": "e⁻ + Au(PF3) → Au + PF3⁻", "ωB97M-V": 0.98, "PBE0-D3(BJ)": 1.02, "r²SCAN-D4": 1.32, "B2GP-PLYP-D3(BJ)": 1.13, "CCSD(T)": 1.2}]}, {"quantity": "the threshold at 0 K of dissociative ionisation, in eV", "methods_and_checks": ["A threshold is the least energy that an electron has to bring for the parts at rest, with no barrier or resonance calculated, and a negative one means that the step gives out energy. Single points in PySCF, in a triple-zeta basis with diffuse functions (quadruple zeta for CCSD(T)), on ωB97X-D3(BJ) structures, with a shared spin–orbit shift and, unless the value is vertical, zero-point energy. A member may never have been made. Each ion has the lowest form that any start reached. Other isomers weren't searched for, and may lie lower. The check that follows covers only the members that are marked as within it. On 16 measured thresholds of dissociative ionisation (of halomethanes, three hydrides and three carbonyls), ωB97M-V is off by a mean of 0.25 eV (2.1%), which passes the limit of 3% that was set beforehand, as do its trends."], "members": [{"member": "e⁻ + Cr(PF3) → Cr⁺ + PF3 + 2 e⁻", "ωB97M-V": 6.75, "PBE0-D3(BJ)": 7.18, "r²SCAN-D4": 7.57, "B2GP-PLYP-D3(BJ)": 6.84, "CCSD(T)": 6.82}, {"member": "e⁻ + Mo(PF3) → Mo⁺ + PF3 + 2 e⁻", "note": "The septet of Mo(PF3) lies too close to its quintet to be sure of its spin.", "ωB97M-V": 6.96, "PBE0-D3(BJ)": 7.37, "r²SCAN-D4": 7.66, "B2GP-PLYP-D3(BJ)": 7.24, "CCSD(T)": 7.16}, {"member": "e⁻ + W(PF3) → W⁺ + PF3 + 2 e⁻", "note": "The methods disagree on the spin of W(PF3): the septet is lower in ωB97M-V, by up to 0.08 eV. The relaxed W(PF3) is taken as the quintet in every method. The triplet of W(PF3) lies too close to its quintet to be sure of its spin.", "ωB97M-V": 8.36, "PBE0-D3(BJ)": 8.83, "r²SCAN-D4": 9.0, "B2GP-PLYP-D3(BJ)": 8.68, "CCSD(T)": 8.5}, {"member": "e⁻ + Fe(PF3) → Fe⁺ + PF3 + 2 e⁻", "note": "The methods disagree on the form of Fe(PF3): another is lower in ωB97M-V, by up to 0.23 eV. The methods disagree on the spin of Fe(PF3): the triplet is lower in ωB97M-V, by up to 0.07 eV. The relaxed Fe(PF3) is taken as the quintet in every method. Its own record has more doubts.", "ωB97M-V": 7.84, "PBE0-D3(BJ)": 7.94, "r²SCAN-D4": 8.53, "B2GP-PLYP-D3(BJ)": 7.89, "CCSD(T)": 7.72}, {"member": "e⁻ + Rh(PF3) → Rh⁺ + PF3 + 2 e⁻", "note": "One determinant may give only part of the spin–orbit lowering of the free Rh⁺, so thresholds that produce it may be too high.", "ωB97M-V": 9.38, "PBE0-D3(BJ)": 9.69, "r²SCAN-D4": 10.03, "B2GP-PLYP-D3(BJ)": 9.78, "CCSD(T)": 9.67}, {"member": "e⁻ + Ir(PF3) → Ir⁺ + PF3 + 2 e⁻", "note": "The methods disagree on the spin of Ir⁺: the triplet is lower in ωB97M-V, by up to 0.13 eV. The relaxed Ir⁺ is taken as the quintet in every method.", "ωB97M-V": 11.27, "PBE0-D3(BJ)": 11.42, "r²SCAN-D4": 11.67, "B2GP-PLYP-D3(BJ)": 11.6, "CCSD(T)": 11.34}, {"member": "e⁻ + Ni(PF3) → Ni⁺ + PF3 + 2 e⁻", "note": "ωB97M-V is 0.74 eV from CCSD(T) for this value, so the main value is unsure. CCSD(T) is unsure, since its triples move it by 1.17 eV for this value.", "ωB97M-V": 8.64, "PBE0-D3(BJ)": 8.92, "r²SCAN-D4": 9.92, "B2GP-PLYP-D3(BJ)": 10.09, "CCSD(T)": 9.38}, {"member": "e⁻ + Pd(PF3) → Pd⁺ + PF3 + 2 e⁻", "ωB97M-V": 9.98, "PBE0-D3(BJ)": 10.32, "r²SCAN-D4": 10.77, "B2GP-PLYP-D3(BJ)": 10.43, "CCSD(T)": 10.29}, {"member": "e⁻ + Pt(PF3) → Pt⁺ + PF3 + 2 e⁻", "note": "ωB97M-V is 0.59 eV from CCSD(T) for this value, so the main value is unsure. The spin–orbit shift, which is only rough for a transition metal's ions, is 0.47 eV for this value.", "ωB97M-V": 11.28, "PBE0-D3(BJ)": 11.88, "r²SCAN-D4": 12.42, "B2GP-PLYP-D3(BJ)": 12.01, "CCSD(T)": 11.88}, {"member": "e⁻ + Cu(PF3) → Cu⁺ + PF3 + 2 e⁻", "ωB97M-V": 7.95, "PBE0-D3(BJ)": 8.32, "r²SCAN-D4": 8.96, "B2GP-PLYP-D3(BJ)": 8.17, "CCSD(T)": 8.1}, {"member": "e⁻ + Ag(PF3) → Ag⁺ + PF3 + 2 e⁻", "ωB97M-V": 7.31, "PBE0-D3(BJ)": 7.76, "r²SCAN-D4": 8.04, "B2GP-PLYP-D3(BJ)": 7.65, "CCSD(T)": 7.6}, {"member": "e⁻ + Au(PF3) → Au⁺ + PF3 + 2 e⁻", "note": "ωB97M-V is 0.39 eV from CCSD(T) for this value, so the main value is unsure.", "ωB97M-V": 9.53, "PBE0-D3(BJ)": 10.09, "r²SCAN-D4": 10.75, "B2GP-PLYP-D3(BJ)": 10.03, "CCSD(T)": 9.91}], "agreement": {"margin": 0.05, "all methods": {"on_each_member's_sign": {"agree": 12, "disagree": 0}, "on_each_pair's_order": {"agree": 61, "disagree": 2, "too_close_to_tell": 3}}, "PBE0-D3(BJ) against ωB97M-V": {"on_each_member's_sign": {"agree": 12, "disagree": 0}, "on_each_pair's_order": {"agree": 65, "disagree": 0, "too_close_to_tell": 1}, "mean_difference": 0.373, "mean_absolute_difference_as_percent_of_the_mean_size": 4.2, "mean_absolute_difference_in_changes_between_members_as_percent_of_their_mean_size": 9.6}, "r²SCAN-D4 against ωB97M-V": {"on_each_member's_sign": {"agree": 12, "disagree": 0}, "on_each_pair's_order": {"agree": 63, "disagree": 0, "too_close_to_tell": 3}, "mean_difference": 0.839, "mean_absolute_difference_as_percent_of_the_mean_size": 9.6, "mean_absolute_difference_in_changes_between_members_as_percent_of_their_mean_size": 16.9}, "B2GP-PLYP-D3(BJ) against ωB97M-V": {"on_each_member's_sign": {"agree": 12, "disagree": 0}, "on_each_pair's_order": {"agree": 63, "disagree": 2, "too_close_to_tell": 1}, "mean_difference": 0.43, "mean_absolute_difference_as_percent_of_the_mean_size": 4.9, "mean_absolute_difference_in_changes_between_members_as_percent_of_their_mean_size": 20.1}, "CCSD(T) against ωB97M-V": {"on_each_member's_sign": {"agree": 12, "disagree": 0}, "on_each_pair's_order": {"agree": 65, "disagree": 0, "too_close_to_tell": 1}, "mean_difference": 0.26, "mean_absolute_difference_as_percent_of_the_mean_size": 3.2, "mean_absolute_difference_in_changes_between_members_as_percent_of_their_mean_size": 14.8}}}, {"quantity": "the threshold at 0 K of dissociative attachment, with the electron on what remains, in eV", "methods_and_checks": ["A threshold is the least energy that an electron has to bring for the parts at rest, with no barrier or resonance calculated, and a negative one means that the step gives out energy. Single points in PySCF, in a triple-zeta basis with diffuse functions (quadruple zeta for CCSD(T)), on ωB97X-D3(BJ) structures, with a shared spin–orbit shift and, unless the value is vertical, zero-point energy. A member may never have been made. Each ion has the lowest form that any start reached. Other isomers weren't searched for, and may lie lower. Thresholds of attachment aren't checked against measurements."], "members": [{"member": "e⁻ + Cr(PF3) → Cr⁻ + PF3", "ωB97M-V": -0.58, "PBE0-D3(BJ)": -0.21, "r²SCAN-D4": -0.12, "B2GP-PLYP-D3(BJ)": -0.39, "CCSD(T)": -0.59}, {"member": "e⁻ + Mo(PF3) → Mo⁻ + PF3", "note": "The septet of Mo(PF3) lies too close to its quintet to be sure of its spin.", "ωB97M-V": -0.57, "PBE0-D3(BJ)": -0.17, "r²SCAN-D4": -0.14, "B2GP-PLYP-D3(BJ)": -0.3, "CCSD(T)": -0.63}, {"member": "e⁻ + W(PF3) → W⁻ + PF3", "note": "The methods disagree on the spin of W(PF3): the septet is lower in ωB97M-V, by up to 0.08 eV. The relaxed W(PF3) is taken as the quintet in every method. The spin–orbit shift, which is only rough for a transition metal's ions, is 0.39 eV for this value. Its own record has more doubts.", "ωB97M-V": -0.27, "PBE0-D3(BJ)": 0.25, "r²SCAN-D4": 0.39, "B2GP-PLYP-D3(BJ)": 0.15, "CCSD(T)": -0.23}, {"member": "e⁻ + Fe(PF3) → Fe⁻ + PF3", "note": "The methods disagree on the form of Fe(PF3): another is lower in ωB97M-V, by up to 0.23 eV. The methods disagree on the spin of Fe(PF3): the triplet is lower in ωB97M-V, by up to 0.07 eV. The relaxed Fe(PF3) is taken as the quintet in every method.", "PBE0-D3(BJ)": 0.04, "r²SCAN-D4": 0.33, "B2GP-PLYP-D3(BJ)": 0.03, "CCSD(T)": -0.08}, {"member": "e⁻ + Rh(PF3) → Rh⁻ + PF3", "note": "One determinant may give only part of the spin–orbit lowering of the free Rh⁻, so thresholds that produce it may be too high.", "ωB97M-V": 1.26, "PBE0-D3(BJ)": 1.25, "r²SCAN-D4": 1.32, "B2GP-PLYP-D3(BJ)": 1.41, "CCSD(T)": 1.1}, {"member": "e⁻ + Ir(PF3) → Ir⁻ + PF3", "ωB97M-V": 1.01, "PBE0-D3(BJ)": 1.16, "r²SCAN-D4": 1.24, "B2GP-PLYP-D3(BJ)": 1.29, "CCSD(T)": 1.01}, {"member": "e⁻ + Ni(PF3) → Ni⁻ + PF3", "note": "ωB97M-V is 0.53 eV from CCSD(T) for this value, so the main value is unsure. CCSD(T) is unsure, since its triples move it by 0.72 eV for this value. Its own record has more doubts.", "ωB97M-V": 0.08, "PBE0-D3(BJ)": 0.09, "r²SCAN-D4": 0.66, "B2GP-PLYP-D3(BJ)": 1.45, "CCSD(T)": 0.61}, {"member": "e⁻ + Pd(PF3) → Pd⁻ + PF3", "ωB97M-V": 1.5, "PBE0-D3(BJ)": 1.47, "r²SCAN-D4": 1.67, "B2GP-PLYP-D3(BJ)": 1.66, "CCSD(T)": 1.52}, {"member": "e⁻ + Pt(PF3) → Pt⁻ + PF3", "note": "The spin–orbit shift, which is only rough for a transition metal's ions, is 0.40 eV for this value.", "ωB97M-V": 0.88, "PBE0-D3(BJ)": 1.0, "r²SCAN-D4": 1.15, "B2GP-PLYP-D3(BJ)": 1.12, "CCSD(T)": 0.89}, {"member": "e⁻ + Cu(PF3) → Cu⁻ + PF3", "ωB97M-V": -0.84, "PBE0-D3(BJ)": -0.76, "r²SCAN-D4": -0.56, "B2GP-PLYP-D3(BJ)": -0.72, "CCSD(T)": -0.87}, {"member": "e⁻ + Ag(PF3) → Ag⁻ + PF3", "ωB97M-V": -1.04, "PBE0-D3(BJ)": -0.99, "r²SCAN-D4": -0.97, "B2GP-PLYP-D3(BJ)": -1.05, "CCSD(T)": -1.23}, {"member": "e⁻ + Au(PF3) → Au⁻ + PF3", "ωB97M-V": -1.25, "PBE0-D3(BJ)": -1.24, "r²SCAN-D4": -1.11, "B2GP-PLYP-D3(BJ)": -1.35, "CCSD(T)": -1.53}]}]}